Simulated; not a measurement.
{"series": "direct exchange between the top two layers, as the crystal changes (dopant: Ga; face: (001)-2×1; cover: none)", "what_changes": "the crystal", "about": "These values are gathered from the members' own records, and the series may have further members that aren't given here. A pair of members is compared in the methods that have both. The methods disagree on it if two put it in opposite orders, each by more than any stated margin, and it's otherwise too close to tell if one is within that margin. Signs are counted likewise. A percentage is null where the mean size is within the margin. Agreement between methods doesn't show that they're right.", "quantities": [{"quantity": "the barrier from the lowest earlier minimum on the surface to the saddle, in eV", "methods_and_checks": ["Plane-wave PAW DFT on slabs in the DFT code, with no zero-point terms. A learned potential proposed the structures, r²SCAN+rVV10 converged them, and any other method is a single point on those. This sort of step hasn't been checked against measurements. Where 17 of our saddles' energies from the gas were set against experiments, mostly for small molecules on silicon and metals, r²SCAN+rVV10 was off by 0.38 eV on average (70% of their mean size), and too low in 16. On the same structures the error was 0.30 eV (55%) in rev-vdW-DF2, 0.28 eV (51%) in RPBE. RPBE has no dispersion term, so can put a state that dispersion binds, as it does a large adsorbed molecule, far too high. The methods' agreement is therefore also counted without it."], "members": [{"member": "Ge", "r²SCAN+rVV10": 1.17, "HSE06-D3(BJ)": 1.26, "rev-vdW-DF2": 0.78, "RPBE": 0.71}, {"member": "Si", "note": "Its own record lists a doubt. In one of its states a bare dimer is flat, and the methods disagree on what that costs.", "r²SCAN+rVV10": 1.3, "HSE06-D3(BJ)": 1.46, "rev-vdW-DF2": 1.03, "RPBE": 0.93}], "agreement": {"margin": 0.03, "all methods but RPBE": {"on_each_member's_sign": {"agree": 2, "disagree": 0}, "on_each_pair's_order": {"agree": 1, "disagree": 0}}, "all methods": {"on_each_member's_sign": {"agree": 2, "disagree": 0}, "on_each_pair's_order": {"agree": 1, "disagree": 0}}, "HSE06-D3(BJ) against r²SCAN+rVV10": {"on_each_member's_sign": {"agree": 2, "disagree": 0}, "on_each_pair's_order": {"agree": 1, "disagree": 0}, "mean_difference": 0.125, "mean_absolute_difference_as_percent_of_the_mean_size": 10.1, "mean_absolute_difference_in_changes_between_members_as_percent_of_their_mean_size": 53.8}, "rev-vdW-DF2 against r²SCAN+rVV10": {"on_each_member's_sign": {"agree": 2, "disagree": 0}, "on_each_pair's_order": {"agree": 1, "disagree": 0}, "mean_difference": -0.33, "mean_absolute_difference_as_percent_of_the_mean_size": 26.7, "mean_absolute_difference_in_changes_between_members_as_percent_of_their_mean_size": 92.3}, "RPBE against r²SCAN+rVV10": {"on_each_member's_sign": {"agree": 2, "disagree": 0}, "on_each_pair's_order": {"agree": 1, "disagree": 0}, "mean_difference": -0.415, "mean_absolute_difference_as_percent_of_the_mean_size": 33.6, "mean_absolute_difference_in_changes_between_members_as_percent_of_their_mean_size": 69.2}}}, {"quantity": "the largest rise on the whole way from the reactants to the products, any desorption included, in eV", "methods_and_checks": ["Plane-wave PAW DFT on slabs in the DFT code, with no zero-point terms. A learned potential proposed the structures, r²SCAN+rVV10 converged them, and any other method is a single point on those. This sort of step hasn't been checked against measurements. Where 17 of our saddles' energies from the gas were set against experiments, mostly for small molecules on silicon and metals, r²SCAN+rVV10 was off by 0.38 eV on average (70% of their mean size), and too low in 16. On the same structures the error was 0.30 eV (55%) in rev-vdW-DF2, 0.28 eV (51%) in RPBE. RPBE has no dispersion term, so can put a state that dispersion binds, as it does a large adsorbed molecule, far too high. The methods' agreement is therefore also counted without it."], "members": [{"member": "Ge", "r²SCAN+rVV10": 1.17, "HSE06-D3(BJ)": 1.26, "rev-vdW-DF2": 0.78, "RPBE": 0.71}, {"member": "Si", "note": "Its own record lists a doubt. In one of its states a bare dimer is flat, and the methods disagree on what that costs.", "r²SCAN+rVV10": 1.3, "HSE06-D3(BJ)": 1.46, "rev-vdW-DF2": 1.03, "RPBE": 0.93}], "agreement": {"margin": 0.03, "all methods but RPBE": {"on_each_member's_sign": {"agree": 2, "disagree": 0}, "on_each_pair's_order": {"agree": 1, "disagree": 0}}, "all methods": {"on_each_member's_sign": {"agree": 2, "disagree": 0}, "on_each_pair's_order": {"agree": 1, "disagree": 0}}, "HSE06-D3(BJ) against r²SCAN+rVV10": {"on_each_member's_sign": {"agree": 2, "disagree": 0}, "on_each_pair's_order": {"agree": 1, "disagree": 0}, "mean_difference": 0.125, "mean_absolute_difference_as_percent_of_the_mean_size": 10.1, "mean_absolute_difference_in_changes_between_members_as_percent_of_their_mean_size": 53.8}, "rev-vdW-DF2 against r²SCAN+rVV10": {"on_each_member's_sign": {"agree": 2, "disagree": 0}, "on_each_pair's_order": {"agree": 1, "disagree": 0}, "mean_difference": -0.33, "mean_absolute_difference_as_percent_of_the_mean_size": 26.7, "mean_absolute_difference_in_changes_between_members_as_percent_of_their_mean_size": 92.3}, "RPBE against r²SCAN+rVV10": {"on_each_member's_sign": {"agree": 2, "disagree": 0}, "on_each_pair's_order": {"agree": 1, "disagree": 0}, "mean_difference": -0.415, "mean_absolute_difference_as_percent_of_the_mean_size": 33.6, "mean_absolute_difference_in_changes_between_members_as_percent_of_their_mean_size": 69.2}}}, {"quantity": "the reaction energy, in eV", "methods_and_checks": ["Plane-wave PAW DFT on slabs in the DFT code, with no zero-point terms. A learned potential proposed the structures, r²SCAN+rVV10 converged them, and any other method is a single point on those. This sort of step hasn't been checked against measurements. Where 17 of our saddles' energies from the gas were set against experiments, mostly for small molecules on silicon and metals, r²SCAN+rVV10 was off by 0.38 eV on average (70% of their mean size), and too low in 16. On the same structures the error was 0.30 eV (55%) in rev-vdW-DF2, 0.28 eV (51%) in RPBE. RPBE has no dispersion term, so can put a state that dispersion binds, as it does a large adsorbed molecule, far too high. The methods' agreement is therefore also counted without it."], "members": [{"member": "Ge", "r²SCAN+rVV10": -0.42, "HSE06-D3(BJ)": -0.43, "rev-vdW-DF2": -0.36, "RPBE": -0.4}, {"member": "Si", "note": "Its own record lists a doubt. In one of its states a bare dimer is flat, and the methods disagree on what that costs.", "r²SCAN+rVV10": -0.66, "HSE06-D3(BJ)": -0.65, "rev-vdW-DF2": -0.6, "RPBE": -0.64}], "agreement": {"margin": 0.03, "all methods but RPBE": {"on_each_member's_sign": {"agree": 2, "disagree": 0}, "on_each_pair's_order": {"agree": 1, "disagree": 0}}, "all methods": {"on_each_member's_sign": {"agree": 2, "disagree": 0}, "on_each_pair's_order": {"agree": 1, "disagree": 0}}, "HSE06-D3(BJ) against r²SCAN+rVV10": {"on_each_member's_sign": {"agree": 2, "disagree": 0}, "on_each_pair's_order": {"agree": 1, "disagree": 0}, "mean_difference": 0.0, "mean_absolute_difference_as_percent_of_the_mean_size": 1.9, "mean_absolute_difference_in_changes_between_members_as_percent_of_their_mean_size": 8.3}, "rev-vdW-DF2 against r²SCAN+rVV10": {"on_each_member's_sign": {"agree": 2, "disagree": 0}, "on_each_pair's_order": {"agree": 1, "disagree": 0}, "mean_difference": 0.06, "mean_absolute_difference_as_percent_of_the_mean_size": 11.1, "mean_absolute_difference_in_changes_between_members_as_percent_of_their_mean_size": 0.0}, "RPBE against r²SCAN+rVV10": {"on_each_member's_sign": {"agree": 2, "disagree": 0}, "on_each_pair's_order": {"agree": 1, "disagree": 0}, "mean_difference": 0.02, "mean_absolute_difference_as_percent_of_the_mean_size": 3.7, "mean_absolute_difference_in_changes_between_members_as_percent_of_their_mean_size": 0.0}}}]}